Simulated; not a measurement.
{"formula": "Rb3H2I", "space_group": "P-3m1", "property": "effective masses", "method": {"name": "r²SCAN+rVV10 without spin–orbit coupling or phonons, as the bare bands' conductivity masses, averaged over each edge's carriers at 300 K", "program": "The DFT code and BoltzTraP2 26.3.1", "known_error": "In our tests against HSE06 with spin–orbit coupling, r²SCAN's mean masses were 8% off for the electrons of 12 semiconductors and 13% off for the holes of nine, which were mostly too light."}, "notes": ["A carrier's mass is the harmonic mean over directions.", "The distance to the next band is the least at one k-point, among the states within 0.1 eV of the edge.", "Spin–orbit coupling on its heavy atoms can change the masses markedly.", "The remaining notes are on the crystal's structure and ground state.", "The gap in r²SCAN+rVV10 is typically 20 to 30% too narrow, by our tests."], "values": {"electron_mass_mₑ": 0.53, "electron_masses_by_direction_mₑ": {"in the ab plane": 0.6, "along c": 0.43}, "electron_density_of_states_mass_mₑ": 0.85, "effective_density_of_conduction_states_at_300_K_per_cm3": 2e+19, "conduction_bottom_at": "Γ", "distance_to_the_next_conduction_band_eV": 1.05, "hole_mass_mₑ": 2.8, "hole_masses_by_direction_mₑ": {"in the ab plane": 3.3, "along c": 2.1}, "hole_density_of_states_mass_mₑ": 3.7, "effective_density_of_valence_states_at_300_K_per_cm3": 1.7e+20, "valence_top_at": "Γ", "distance_to_the_next_valence_band_eV": 0.13}, "structure": {"cell": {"a": 4.548, "c": 11.218}, "sites": [["Rb", "1a", 0, 0, 0], ["Rb", "2d", "1/3", "2/3", 0.2858], ["H", "2d", "1/3", "2/3", 0.8575], ["I", "1b", 0, 0, 0.5]], "relaxed_in": "r²SCAN+rVV10", "starting_structure": "a calculated one from the Open Quantum Materials Database"}, "ground_state": {"method": "r²SCAN+rVV10", "program": "dft", "energy_above_hull_meV_per_atom": 40, "magnetic_order": "none"}, "run_times": {"this_property": ["r²SCAN+rVV10 single point with band energies, 2 runs (6 atoms, 50 k-points): 9 s (bands at 31 k-points) and 11 s (bands at 97 k-points) on 4 vCPUs (Intel Xeon).", "r²SCAN+rVV10 single point with band energies, 4 runs (6 atoms, 50 k-points): from 3 s (bands at 190 k-points) to 9 s (bands at 260 k-points) on 16 vCPUs, summing to 24 s.", "BoltzTraP2, band interpolation and Boltzmann transport (6 atoms, 4 bands, 554 irreducible k-points): 13 s on 4 vCPUs (AMD EPYC).", "Together these used 8.6 vCPU-minutes."]}}